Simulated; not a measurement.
{"fragment": "cyclo[C(CHCH3)CCCHCH]", "formula": "C7H6", "face": "NiSi₂(111)", "about": "Part of a network of reactions for the thermal atomic layer deposition of NiSi2 on itself. The slab was cut from the crystal at rev-vdW-DF2's lattice (a = 5.437 Å), and is 10.9 Å thick, with its lowest 50% of atoms held and Si outermost. In rev-vdW-DF2 it had the lowest surface energy of 18 endings of 9 low-index faces that aren't polar, each in its smallest cell, at chemical potentials midway between those of the film's equilibria with its two neighbouring solids. In rev-vdW-DF2's tests of this slab with Cl, CO and an adatom, a finer k-mesh than the energies' moved an energy of adsorption by up to 0.02 eV (2.5%), a wider cell (where the site was the same) by 0.009 eV (1.1%), and more held layers by 0.01 eV (1.2%), where the percentages are of those energies' mean size.", "method": "Plane-wave PAW DFT. rev-vdW-DF2 made the structures and vibrations, from starts that learned potentials proposed, and r²SCAN+rVV10, optB88-vdW and RPBE are single points on those structures. optB88-vdW is close kin to rev-vdW-DF2, so their agreement shows little, and RPBE has no dispersion, so it binds large fragments too weakly. A star marks what is adsorbed. Each fragment is alone in its cell on a clean face, where a film that grows is crowded and rough. Energies are electronic, with no zero-point energy unless they say so. The slab is Ni36Si72, with its lowest 54 atoms held, in a cell of 1.15 nm² by 27.5 Å, with a dipole correction. Its k-mesh is 2×2 shifted for structures and 3×3 shifted for energies, which are extrapolated from a Gaussian smearing of 0.2 eV. Each energy had a search for lower electronic states. rev-vdW-DF2's also tested for a magnet, and the other methods have spin only where it found one. Free molecules and solids were relaxed in rev-vdW-DF2 too, in cells and meshes of their own, and each method has one cutoff for them and the slab. Atoms count as bonded within 1.22 times the sum of their covalent radii plus 0.1 Å, and hollows of different stacking aren't told apart. Wavenumbers are with the slab held still, so by the reduced mass the stretch of a bond to one of its atoms is too low, by up to about half where that atom is much the lighter.", "search": "The learned potential PET-MAD relaxed 112 starts, which were made by docking it at random sites. It then tried 96 changes to the lowest. Another learned potential relaxed 144 more starts. DFT relaxed 5 of the proposed structures.", "known_errors": ["Against 9 binding energies of H, O and small molecules on Ru, Rh and Ir, derived from measurements, the mean absolute error was 0.33 eV (29% of the mean size) in rev-vdW-DF2, 0.49 (43%) in r²SCAN+rVV10, 0.33 (29%) in optB88-vdW and 0.29 (25%) in RPBE. In rev-vdW-DF2, all of them were too strong. RPBE's error is mostly that of NH₃ and two alkanes, which it binds too weakly or not at all. In rev-vdW-DF2, 7 differences between them of over 0.2 eV (0.61 on average) were 25% off, and 100% had the right sign. So rev-vdW-DF2 missed our pass mark (0.2 eV and 25%, with differences under 50% off and 85% right in sign). Trends between faces are barely tested. No measured case had a halogen, a precursor or a large ligand, or was on Mo or a compound.", "A random 75 early fragments were searched again, about three times as hard and from another seed. In rev-vdW-DF2 that found a state over 0.1 eV lower (3% of a mean formation energy) in 6 of them, by at most 0.8 eV. The larger ones among them had had about 50 to 65 starts on PET-MAD, where later ones have 112."], "first_starts_that_became_something_else_on_PET-MAD": {"[CH3][CH][C]1[CH][CH]2[C][C]12*": 1, "[CH3][CH][C]12[C][C]1[CH][CH]2*": 1, "cyclo[C(CHCH3)CCCCH]* + H*": 1, "[CH3][CH][C]123[C][C]1[CH]2[CH]3*": 1}, "formation_energy_eV": {"reaction": "7 CH4(g) → cyclo[C(CHCH3)CCCHCH]* + 11 H2(g)", "rev-vdW-DF2": 7.56, "r²SCAN+rVV10": 8.47, "optB88-vdW": 7.54, "RPBE": 9.67, "range": "2.13 eV, 26% of their mean size (0.93 eV without RPBE)", "signs": "agree"}, "in_rev-vdW-DF2": {"bonded": "C to 1 Si (×3); C to 1 Ni and 1 Si (×2)", "bonds_to_the_slab_Å": {"C5–Si(s)": [2.01], "C8–Si(s)": [1.87], "C8–Ni(s)": [2.35], "C9–Si(s)": [1.95], "C9–Ni(s)": [2.14], "C10–Si(s)": [2.11], "C12–Si(s)": [2.42]}, "own_bonds_Å": {"C1–C5": 1.53, "C5–C7": 1.5, "C7–C8": 1.46, "C8–C9": 1.47, "C9–C10": 1.48, "C7–C12": 1.4, "C10–C12": 1.45}, "bader_charge_e": -2.32, "bader_charges_e": {"C1": 0.02, "C5": -0.49, "C7": -0.03, "C8": -0.73, "C9": -0.71, "C10": -0.38, "C12": -0.11}, "work_function_eV": {"clean": 4.74, "with_it": 4.34}, "d_band_centre_of_the_bonded_atoms_when_clean_eV": -2.67, "largest_move_of_a_slab_atom_Å": 0.28, "poses_and_their_eV_above_it_on_the_structures_mesh": [["C to 1 Si (×3); C to 1 Ni and 1 Si (×2)", 0.0], ["C to 1 Si (×2); C to 1 Ni and 1 Si (×2)", 0.0], ["C to 1 Si (×2); C to 1 Ni and 1 Si (×2)", 0.06], ["C to 1 Ni and 1 Si (×2)", 0.34], ["C to 1 Ni and 1 Si (×2); C to 1 Si", 0.44]], "structure_Å": "C1 0.00 0.00 3.01; H2 -0.50 0.95 2.75; H3 1.08 0.20 3.07; H4 -0.35 -0.31 4.00; C5 -0.28 -1.08 1.96; H6 0.36 -1.96 2.13; C7 -1.73 -1.50 1.89; C8 -2.30 -2.67 1.24; C9 -3.77 -2.53 1.20; C10 -4.04 -1.20 1.77; H11 -5.01 -0.87 2.13; C12 -2.78 -0.66 2.26; H13 -2.70 0.30 2.77; Si(s) 0.32 -0.43 0.16; Ni(s) -3.27 -2.39 -0.88; Si(s) -1.38 -3.65 -0.05; Si(s) -5.11 -3.51 0.17; Si(s) -3.50 -0.20 -0.01"}, "run_times": ["a search for a fragment's poses with the learned potential PET-MAD (121 atoms): 1,161 s on 16 vCPUs (AMD EPYC).", "relaxations with a learned potential, and not DFT (121 atoms): 19 s on one shared H100.", "rev-vdW-DF2 relaxation of a slab, 6 runs (108 to 121 atoms): 33 to 432 s each on 16 vCPUs (AMD EPYC, Intel Xeon).", "rev-vdW-DF2 single point on a slab, with a search for lower electronic states, 4 runs (108 to 121 atoms): 26 to 447 s each on 16 vCPUs (AMD EPYC, Intel Xeon).", "r²SCAN+rVV10 single point on a slab, with a search for lower electronic states, 2 runs (108 to 121 atoms): 128 to 274 s each on 16 vCPUs (AMD EPYC).", "optB88-vdW single point on a slab, with a search for lower electronic states, 2 runs (108 to 121 atoms): 47 to 309 s each on 16 vCPUs (AMD EPYC, Intel Xeon).", "RPBE single point on a slab, with a search for lower electronic states, 2 runs (108 to 121 atoms): 45 to 62 s each on 16 vCPUs (AMD EPYC).", "rev-vdW-DF2 force constants of an adsorbate by finite differences in the DFT code, 3 runs (121 atoms): 749 to 1,505 s each on 16 vCPUs (Intel Xeon)."]}